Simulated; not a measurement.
{"formula": "TiW7", "space_group": "Im-3m", "property": "dilute substitutional solute", "of": {"solute": "Ta"}, "method": {"name": "r²SCAN supercell, relaxed in a fixed cell and corrected for its strain", "program": "dft", "known_error": "In pure non-magnetic metals, plain r²SCAN missed 22 measured heats of solution by 0.13 eV on average and up to 0.5, 32 changes of volume by 0.6 Å³ and up to 3.8, with transition metals' the worst, and 18 bindings with a vacancy by 0.07 eV and up to 0.2, and all three heats at saturation were 0.3 to 0.7 eV too high; no compound was checked."}, "notes": ["One atom of Ta took the place of one of Ti or W in a supercell of 64 atoms that repeats every 11.0 Å, and the atoms were relaxed in the fixed cell. Each of three unlike sites was calculated.", "No site between the atoms was calculated. Each relaxation kept its starting symmetry, so a lower form with less would have been missed. Zero-point motion and the entropy of vibrations are left out.", "Only the kinds of vacancy beside the solute were calculated, and the host's commonest may be another.", "An element's sites are numbered in the order in which the structure lists them.", "The values leave out spin–orbit coupling."], "values": {"replaces": "Ti", "heat_of_solution_from_its_element_eV": -0.4, "chemical_potential_of_the_replaced_atom_for_that_heat_from_its_element_eV": -0.34, "heat_of_solution_at_saturation_eV": -0.07, "change_of_volume_Å3_per_solute_atom": 2.3, "strongest_binding_with_a_neighbouring_vacancy_that_is_not_rare_at_that_chemical_potential_eV": -0.01, "that_vacancy_is_of": "W"}, "structure": {"cell": {"a": 6.325}, "sites": [["Ti", "2a", 0, 0, 0], ["W", "6b", 0, 0.5, 0.5], ["W", "8c", 0.25, 0.25, 0.25]], "relaxed_in": "r²SCAN", "starting_structure": "an ordered model of a disordered alloy, made by putting other elements into a structure from the Materials Project or the Crystallography Open Database and relaxing it with the learned potential PET-OMat"}, "ground_state": {"method": "r²SCAN", "program": "dft", "energy_above_hull_meV_per_atom": 7, "magnetic_order": "none"}, "notes_on_the_results": {"notes": ["Its heat of solution on Ti is −0.40 eV, counted from bcc Ta (space group Im-3m), so dissolving it gives off heat. That is for the growth of the host that favours the solute most, with a chemical potential, counted from the element at 0 K, of −0.34 eV for Ti, in equilibrium with solid TiW₈ from OQMD. It would be −0.10 eV on W1 and −0.08 eV on W2, in the growth that favours each. At saturation the heat on Ti is −0.07 eV, with chemical potentials, counted from the elements at 0 K, of −0.33 eV for Ta and −0.34 eV for Ti, in equilibrium with solid TiW₈ from OQMD and solid TaW₅ from Alexandria. That heat depends on how stable solid TiW₈ and solid TaW₅ really are, for which only a predicted structure was used. With little or no cost even then, it may dissolve far beyond the dilute limit, or form a compound that isn't listed.", "Relaxing moves the nearest atoms: 14 W by 0.01 Å outwards on average. By the cell's stress and the host's bulk modulus, each atom of Ta would swell the crystal by 2.3 Å³, or 15% of a mean atom's volume. The Ta has next to no moment.", "Its binding energy with a vacancy of W2 at 2.74 Å is −0.01 eV, which is too little to tell from none. There the Ta, which is on Ti, moves 0.06 Å towards the empty site. With other neighbours it is 0.03 eV for W1 at 3.16 Å. Each is counted from the solute and the vacancy in cells of their own, with every cell corrected for its strain. A lone vacancy takes 3.94 eV on W2 and 4.62 eV on W1, in the growth for which the heat of solution is given. A kind that takes over 0.3 eV more than the cheapest is rare, and its binding doesn't count.", "The remaining notes are on the crystal's structure and ground state.", "The crystal lies 7 meV per atom above another structure of this formula, one from OQMD in space group P4/mmm."]}, "run_times": {"this_property": ["Choice of a supercell: 2 s on 16 vCPUs (AMD EPYC).", "r²SCAN single point, 3 runs (8 atoms, 12×12×12 k-mesh): 10 to 13 s each on 4 vCPUs (AMD EPYC), summing to 36 s.", "r²SCAN single point, 16 runs: from 45 s (64 atoms, 3×3×3 k-mesh, spin-polarised) to 3.6 min (63 atoms, 6×6×6 k-mesh) on 16 vCPUs (AMD EPYC), summing to 25 min.", "r²SCAN relaxation in a fixed cell, 14 runs (3×3×3 k-mesh): from 22 s (64 atoms, 3 steps) to 78 s (63 atoms, 6 steps) on 16 vCPUs (AMD EPYC), summing to 10 min.", "Together these used 9.3 vCPU-hours.", "Its runs, timed or not, include those on the perfect crystal, but not any shared ones behind its elements' energies and its competing phases."]}}